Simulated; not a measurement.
{"formula": "Cr3B7O13Br", "space_group": "F-43c", "property": "lattice thermal conductivity", "of": {"temperature_K": 600}, "method": {"name": "the phonons' Boltzmann equation with three-phonon, four-phonon and isotope scattering but none by spins, and wave-like tunnelling between branches, on forces from r²SCAN+U", "program": "The DFT code, phono3py 4.13 and FourPhonon 1.3, with our own scripts for the force constants", "known_error": "In our test of r²SCAN near 300 K on 7 crystals with such strongly damped phonons, it was typically a factor of 1.4 from the measured value, and mostly too low. None of those was a metal or a magnet, or held hydrogen."}, "notes": ["The conductivity is a mean over directions, for the perfect lattice as it is at 0 K, whether or not that survives to this temperature.", "The force constants were fitted to the forces in 30 randomly displaced supercells, with Born charges found by perturbation theory with PBEsol+U, on the crystal as relaxed in that, with a U of 2.8 eV on Cr.", "The strongest bonds set the cubic forces' share, which says little of a loosely held atom.", "The carriers' medians are weighted by the heat that each mode carries, and that of the free path needn't be the product of the other two. These medians follow whichever modes still carry the heat, so more scattering can raise them.", "Branches are counted from the lowest at each wavevector.", "The phonons' mesh has 125 wavevectors, and a listed mode's share of the heat is that of all its equivalent wavevectors together. The modes nearest Γ also stand for the longer waves that the mesh misses, so their shares, and those of the lowest frequencies, depend on the mesh.", "Tunnelling between branches is in the conductivity, and is left out of the shares of the heat and of the medians.", "The heat capacity and the diffusivity too are the vibrations' alone.", "Wavevectors q are in the reciprocal axes of the conventional cell.", "The remaining notes are on the crystal's structure and ground state.", "In our tests on oxides, the gap in r²SCAN with a U missed measured ones by 0.5 eV on average, and was about as often too wide as too narrow.", "r²SCAN+U can choose the wrong magnetic order, or give one to a crystal that really has none."], "caution": "Some of these results are doubtful; see the notes after them.", "values": {"conductivity_W_per_m_K": 3.4, "isotopically_pure_conductivity_W_per_m_K": 3.4, "conductivity_in_100_nm_grains_W_per_m_K": 2.9, "frequency_below_which_heat_is_carried_in_100_nm_grains_cm-1": {"50%": 78, "90%": 773}, "percent_of_heat_by_the_lowest_three_branches_in_100_nm_grains": 58, "lattice_thermal_diffusivity_mm2_per_s": 0.94, "isochoric_heat_capacity_MJ_per_m3_K": 3.61, "heat_carriers": {"median_free_path_nm": 29, "median_speed_km_per_s": 4.4, "median_lifetime_ps": 6.8, "percent_of_heat_capacity_that_carries_half_the_heat": 0.25}, "frequency_below_which_heat_is_carried_cm-1": {"50%": 75, "90%": 683}, "percent_of_heat_by_frequency_cm-1": {"0 to 100": 68, "100 to 200": 11, "200 to 300": 4, "300 to 400": 2, "400 to 500": 1, "500 to 600": 2, "600 to 700": 2, "700 to 800": 3, "800 to 900": 2, "over 900": 4}, "percent_of_heat_by_branch": {"1": 27, "2": 24, "3": 16, "4": 0, "5": 0, "6": 0, "7 to 144": 32}, "modes_that_carry_the_most_heat": [{"branch": 2, "at": "q = (1/5, 1/5, 1/5)", "equivalent_wavevectors": 8, "frequency_cm-1": 51, "speed_km_per_s": 4.7, "lifetime_ps": 13, "percent_of_heat": 14.7}, {"branch": 1, "at": "q = (1/5, 1/5, 1/5)", "equivalent_wavevectors": 8, "frequency_cm-1": 51, "speed_km_per_s": 4.7, "lifetime_ps": 13, "percent_of_heat": 14.7}, {"branch": 3, "at": "q = (1/5, 1/5, 1/5)", "equivalent_wavevectors": 8, "frequency_cm-1": 76, "speed_km_per_s": 5.8, "lifetime_ps": 7.2, "percent_of_heat": 12.2}, {"branch": 1, "at": "q = (2/5, 0, 0)", "equivalent_wavevectors": 6, "frequency_cm-1": 52, "speed_km_per_s": 4.3, "lifetime_ps": 6.8, "percent_of_heat": 4.7}, {"branch": 2, "at": "q = (2/5, 0, 0)", "equivalent_wavevectors": 6, "frequency_cm-1": 52, "speed_km_per_s": 4.3, "lifetime_ps": 6.8, "percent_of_heat": 4.7}, {"branch": 1, "at": "q = (2/5, 2/5, 0)", "equivalent_wavevectors": 12, "frequency_cm-1": 73, "speed_km_per_s": 3.7, "lifetime_ps": 5.5, "percent_of_heat": 4.5}, {"branch": 3, "at": "q = (2/5, 0, 0)", "equivalent_wavevectors": 6, "frequency_cm-1": 84, "speed_km_per_s": 3.6, "lifetime_ps": 8.2, "percent_of_heat": 3.8}, {"branch": 2, "at": "q = (2/5, 2/5, 0)", "equivalent_wavevectors": 12, "frequency_cm-1": 76, "speed_km_per_s": 2.8, "lifetime_ps": 8.0, "percent_of_heat": 3.7}], "heat_capacity_weighted_anharmonic_linewidth_percent_of_frequency": 8.0, "cubic_forces_at_classical_thermal_displacements_percent_of_harmonic": 14, "four_phonon_percent_of_heat_carrying_phonons_scattering": 12, "tunnelling_percent_of_conductivity": 39}, "structure": {"cell": {"a": 12.141}, "sites": [["Cr", "24c", 0, 0.25, 0.25], ["B", "24d", 0.25, 0, 0], ["B", "32e", 0.0799, 0.0799, 0.0799], ["O", "8a", 0, 0, 0], ["O", "96h", 0.0191, 0.0963, 0.1797], ["Br", "8b", 0.25, 0.25, 0.25]], "relaxed_in": "r²SCAN+U (U = 1 eV on Cr)", "starting_structure": "a measured one from the Crystallography Open Database"}, "ground_state": {"method": "r²SCAN+U", "program": "dft", "energy_above_hull_meV_per_atom": 0, "magnetic_order": "antiferromagnetic"}, "notes_on_the_results": {"notes": ["The forces are those of the antiferromagnetic state that was calculated, at 0 K. Its spins or orbitals then have less symmetry than the crystal, so the fit averages the force constants over their domains, and misses the harmonic forces by 0.8%. Heat that the spins carry is left out, and so is their scattering of phonons. That scattering would lower the lattice's part, above all where the spins are disordered. In our test at 300 K, MnF₂, MnO and MnTe, and NiO and Fe₂O₃ with a U, came out at 0.7 to 1.4 times their measured conductivities, but Cr₂O₃ at 3.4 times.", "The conductivity would be 12% higher without four-phonon scattering, and unchanged in the relaxation-time approximation.", "Our own correction for the longest sound waves, which phono3py's mesh samples poorly, gives 14% of the conductivity.", "The grains' walls are taken to scatter every phonon. The conductivity in grains includes 1.3 W/(m K) of tunnelling, which was calculated again with the walls' scattering added to the modes' widths.", "Tunnelling isn't calculated again for the mean values without four-phonon scattering and with one isotope of each element, but is held at 1.3 W/(m K).", "By the fitted force constants, the lowest optical mode at Γ is 91 cm⁻¹, with 56% of its kinetic energy on Br and 41% on Cr; and the lowest mode of the waves that double the cell, at X, is 87 cm⁻¹, moving the atoms mostly across the wavevector, with 76% of its kinetic energy on Br and 18% on Cr. A mode can be low because its atoms are heavy, so these shares needn't show which atom is held most loosely.", "At 600 K its phonons are strongly damped. Heat then also shifts their frequencies, which is left out, and can change the value by a third or more.", "A separate calculation of its harmonic spectrum, by frozen waves, found no imaginary mode at its own wavevectors.", "The remaining notes are on the crystal's structure and ground state.", "The lowest calculated mixture of competing phases rests on the fitted energy of Cr, with which that metal's compounds are usually off by 0.1 eV for each of its atoms, and seldom by over 0.3. Alloys and other metal-rich compounds of Cr are left out in r²SCAN+U, and one of them might lower the mixture."]}, "run_times": {"this_property": ["Drawing of randomly displaced supercells: 3 s on 4 vCPUs (AMD EPYC).", "r²SCAN+U single point, 34 runs (spin-polarised): from 22 s (144 atoms, 2 k-points) to 2.2 min (240 atoms, 4 k-points) on 16 vCPUs, summing to 31 min.", "PBEsol+U single point, 3 runs (48 atoms, spin-polarised): from 13 s (3×3×3 k-mesh) to 32 s (5×5×5 k-mesh) on 16 vCPUs (AMD EPYC), summing to 58 s.", "PBEsol+U search for the lowest filling of the orbitals (48 atoms, 2×2×2 k-mesh, spin-polarised, light settings): 20 s on 4 vCPUs (AMD EPYC).", "PBEsol+U relaxation (48 atoms, 3×3×3 k-mesh, spin-polarised, 6 steps): 25 s on 16 vCPUs (AMD EPYC).", "PBEsol+U single point with band energies, 2 runs (48 atoms, 5×5×5 k-mesh, spin-polarised): 64 s (bands at 43 k-points) and 65 s (bands at 33 k-points) on 16 vCPUs (AMD EPYC).", "PBEsol+U DFPT permittivity and Born charges with their ground state (48 atoms, 4×4×4 k-mesh, further k-points of its own for the field's response, spin-polarised): 3.1 min on 16 vCPUs (AMD EPYC).", "phono3py and FourPhonon, phonon Boltzmann transport with three-phonon scattering and randomly sampled four-phonon processes, after a fit of force constants to given forces (48 atoms, 125 three-phonon q-points): 3.6 min on 16 vCPUs (AMD EPYC).", "Together these used 11 vCPU-hours."]}}